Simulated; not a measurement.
{"formula": "PuNi4", "space_group": "C2/m", "property": "plasma frequency and Fermi velocity", "method": {"name": "r²SCAN", "program": "The DFT code and BoltzTraP2 26.3.1", "known_error": "In our tests on 28 metals, its plasma frequencies missed the measured ones by 13% in the median and were mostly too high, most of all in the magnets Fe and FeSn, at 1.7 and 2.6 times the measured."}, "notes": ["BoltzTraP2 interpolated the bands from 4375 irreducible k-points. The sums over the Fermi surface are at 300 K, without spin–orbit coupling. The plasma frequency is Drude's, unscreened. All electrons are taken to have one mean free path λ, which isn't calculated. Correlations that make electrons heavier are left out.", "In reality an actinide's 5f bands are much changed by spin–orbit coupling and by correlation, which are left out, so these figures are only a rough guide wherever those bands reach the Fermi level.", "These are the figures of the magnetic order that is given, and can change much with that order.", "The remaining notes are on the crystal's structure and ground state.", "A partly filled 5f shell has several states in r²SCAN, and a calculation can end in one that is up to 0.1 eV per atom above the lowest, with another gap and another ranking of the magnetic orders. In our tests, r²SCAN's volumes for metals with moments on plutonium ran from 6% too small to 10% too large.", "The ground state's moments on plutonium are the spins alone, without the orbital moments that spin–orbit coupling brings. The real moments on plutonium, and their order, may be quite different, and in many such metals they vanish.", "DFT can miss strong correlation in the 5f bands of plutonium, so the real states at the Fermi level may be quite different.", "r²SCAN can give a metal moments that are too large, or that the real one lacks, and can choose the wrong order."], "caution": "The crystal's structure or ground state is in some doubt; see the notes after the results.", "structure": {"cell": {"a": 4.847, "b": 8.425, "c": 10.086, "beta": 99.25}, "sites": [["Pu", "2a", 0, 0, 0], ["Pu", "4i", 0.1253, 0, 0.3566], ["Ni", "4g", 0, 0.336, 0], ["Ni", "4i", 0.4327, 0, 0.7991], ["Ni", "8j", 0.1308, 0.3245, 0.4035], ["Ni", "8j", 0.1856, 0.2502, 0.8035]], "relaxed_in": "r²SCAN", "starting_structure": "a measured one from the Crystallography Open Database"}, "values": {"plasma_frequency_eV": 2.43, "rms_fermi_velocity_1e5_m_per_s": 1.77, "resistivity_times_mean_free_path_1e-16_ohm_m2": 20.0, "lowest_plasma_frequency_eV": 2.08, "highest_plasma_frequency_eV": 2.75, "resistivity_times_mean_free_path_along_best_axis_1e-16_ohm_m2": 16.1, "resistivity_times_mean_free_path_along_worst_axis_1e-16_ohm_m2": 25.4, "spin_polarisation_of_current_percent": -50}, "ground_state": {"method": "r²SCAN", "program": "dft", "energy_above_hull_meV_per_atom": 1, "magnetic_order": "ferrimagnetic"}, "notes_on_the_results": {"notes": ["The plasma frequency is 2.75 eV at 15° from c, 2.40 at 15° from the normal to the bc plane and 2.08 along b, with a root mean square of 2.43.", "The resistivity times λ is 16.1 × 10⁻¹⁶ Ω m² at 6° from c, 20.7 at 6° from the normal to the bc plane and 25.4 along b, with a harmonic mean of 20.0.", "The mean plasma frequency is 1.22 eV for the majority spin and 2.10 eV for the minority spin, which add in squares. In these sums the two spins have 0.82 and 0.16 states per eV and atom, with root-mean-square velocities of 0.97 and 3.77 × 10⁵ m/s. With one relaxation time, the current's spin polarisation is 50%, in favour of the minority spin.", "The remaining notes are on the crystal's structure and ground state.", "A distortion to a lower symmetry shifts atoms by up to 0.01 Å, which is averaged out in the structure that is given."]}, "run_times": {"this_property": ["r²SCAN single point with band energies, with its SCF unconverged, 34 runs (15 atoms, 440 k-points, spin-polarised): from 6.8 min (bands at 243 k-points) to 11 min (bands at 160 k-points) on 16 vCPUs (AMD EPYC), summing to 5.2 h.", "r²SCAN single point with band energies, 34 runs (15 atoms, 440 k-points, spin-polarised): from 11 min (bands at 160 k-points) to 34 min (bands at 243 k-points) on 32 vCPUs, summing to 12 h.", "BoltzTraP2, band interpolation and Boltzmann transport, 3 runs (15 atoms): from 6 s (27 bands, 202 irreducible k-points) to 12 s (27 bands, 1,522 irreducible k-points) on 4 vCPUs, summing to 26 s.", "BoltzTraP2, band interpolation and Boltzmann transport (15 atoms, 27 bands, 4,375 irreducible k-points): 59 s on 32 vCPUs (AMD EPYC).", "Together these used 454 vCPU-hours."]}}